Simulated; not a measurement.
{"material": "amorphous SiO₂/largely crystalline HfO₂ with an oxide layer of 50% Al and 50% Bi", "family": "dipole layers between amorphous silica and largely crystalline hafnia", "design": {"dopant": "Bi", "codopant": "Al", "share": 50}, "added_cations_1e14_per_cm2": {"Al": 3.63, "Bi": 3.63}, "method": "Learned potentials made this structure. NEP89 quenched the two films, and PET-MAD relaxed them, and then, with every mass set to 25 u, melted the middle of the stack at 5000 K, held it at 3200 K for 4.5 ps, cooled it to 1400 K in 9 ps and then to 100 K, and relaxed it. r²SCAN at 500 eV (PAW, Γ point, dipole correction) then relaxed it for up to 12 steps, towards 0.12 eV/Å. Atoms tagged 0 stayed where the potentials put them, and those tagged 2 moved as one body. The undoped stacks' and crystalline oxides' values were calculated beforehand in the DFT code, with the same PAW files. A threshold shift is the vacuum step of a blank, which is the same stack with a layer of HfO₂, less this stack's.", "check_against_measurements": "This method missed its check: for six elements, differences between mean shifts were 0.32 V off, where 0.25 was allowed and predicting no change gives 0.44. That supports a large change's direction, and not its size. The other quantities are unchecked. Measured with Al alone, in other stacks: +40 mV for each 10¹⁴/cm² (Suarez-Segovia et al., IEEE Electron Device Letters), and +0.12 V for 0.56 nm of its oxide (Zheng et al., IEEE Transactions on Electron Devices, 2022). No measured shift was compared for Bi.", "limits": "There is no silicon channel, gate metal or fixed charge, and the layer was put at the interface by hand. The potentials have no explicit long-range electrostatics. PET-MAD's energies favour large dipoles more than r²SCAN's do, so it probably exaggerates differences between layers. The slab's free faces can set its gap. The melt's height is fixed by an assumed volume for each oxide, which the added thickness mostly repeats.", "note": "This is one small glass. Its step scatters from glass to glass by 0.6 to 1.2 V, depending on the layer, so only the mean of many is a prediction. A state's shares are as the DFT code divides it among the atoms, and another division would give other shares.", "zero_of_the_shifts": "The blank only adds HfO₂ to HfO₂, which should shift nothing, yet its vacuum step lies 0.26 ± 0.05 V from that of the stack with no layer, for an unknown cause. So the zero of these shifts is unsure by about that much, and those from the blank were mostly more negative than the measured ones.", "threshold_shift_of_all_cells_V": {"mean": -0.333, "standard_error": 0.073, "cells": 126, "mean_from_the_stack_with_no_layer": -0.07}, "r2SCAN": {"vacuum_step_hafnia_less_silica_eV": -2.176, "slab_gap_eV": 3.378, "highest_filled_state_shares": {"O": 0.91, "Si": 0.0, "Hf": 0.02, "Bi": 0.06, "Al": 0.01}, "lowest_empty_state_shares": {"O": 0.43, "Si": 0.0, "Hf": 0.05, "Bi": 0.51, "Al": 0.01}, "threshold_shift_V": 0.177, "largest_force_left_eV_per_angstrom": 0.426, "dopants": {"Al": {"effective_coordination_number": 3.81, "oxygen_bond_angstrom": 1.784, "share_of_its_oxygens_on_Si": 0.24, "share_of_its_oxygens_on_Hf": 0.71}, "Bi": {"effective_coordination_number": 3.97, "oxygen_bond_angstrom": 2.213, "share_of_its_oxygens_on_Si": 0.07, "share_of_its_oxygens_on_Hf": 0.87}}, "Si_O_Si_bridges": 46, "oxygens_on_one_Si": 4, "O_O_bonds": 0}, "HSE06_on_that_structure": {"vacuum_step_hafnia_less_silica_eV": -2.277, "slab_gap_eV": 4.291}, "structure_from_the_learned_potentials": {"cell_angstrom": [10.5, 10.5, 29.0], "elements": "O O O O Si O O Si O O O Si O O Si O O Si O O O O O O O O O O Si O Si O Si O O Si O Si O O O O Si O Si O O Si O O Si Si Si O O Si O O O O O Si Si O Si Si O Si Si Si O O O O O O O O O O O Hf Hf O Hf Hf O O O O O O O O O O O O O Hf O Hf O Hf O O O Hf O O O O Hf O O O O O Hf O Hf O Hf Hf Hf Hf Hf Hf Hf Hf O O O Hf Hf O O Hf O O O Hf O Hf O Bi Al O Bi O O O O Al Bi O O Bi O Al Al O O O", "tags": "10111101010011110011001101001001100010001001010101010111000000010100100111211111222121211122212122222212121112221111221211211111212212222222111211111111111111111111", "positions_angstrom": [[1.027, 2.036, 9.69], [8.316, 8.392, 5.406], [4.805, 5.74, 13.446], [5.224, 3.649, 11.528], [1.5, 2.36, 11.205], [8.841, 4.754, 12.232], [6.318, 6.711, 5.228], [4.166, 3.521, 10.328], [1.421, 1.264, 5.481], [6.516, 0.734, 10.212], [6.534, 1.057, 5.906], [5.37, 5.598, 5.919], [4.243, 9.869, 10.213], [4.235, 4.854, 9.387], [8.981, 9.047, 11.442], [0.202, 2.913, 12.004], [9.181, 1.003, 5.548], [1.27, 0.757, 8.778], [7.939, 10.047, 12.143], [8.129, 2.179, 11.771], [0.269, 9.429, 5.682], [5.67, 9.144, 5.714], [9.134, 7.579, 12.116], [3.424, 7.442, 9.19], [2.613, 5.385, 7.522], [6.893, 6.486, 12.074], [7.86, 4.992, 8.084], [8.038, 2.604, 7.264], [5.518, 7.053, 12.741], [3.978, 0.631, 5.682], [2.709, 4.539, 6.138], [8.924, 6.145, 10.046], [3.693, 8.369, 10.532], [3.137, 3.019, 6.435], [5.168, 0.045, 7.98], [8.206, 8.943, 8.306], [1.316, 9.916, 9.628], [0.126, 0.5, 6.065], [1.202, 4.577, 5.546], [2.591, 0.856, 7.852], [2.673, 3.441, 11.007], [9.595, 8.329, 7.728], [6.825, 8.054, 5.989], [4.699, 7.52, 11.432], [2.78, 1.459, 6.35], [4.392, 2.081, 9.556], [8.992, 4.563, 5.744], [8.417, 6.208, 11.613], [10.44, 6.802, 5.754], [5.912, 0.904, 12.785], [10.389, 5.257, 6.227], [1.423, 9.921, 11.255], [3.793, 6.082, 8.363], [10.426, 9.702, 11.771], [9.341, 3.636, 9.875], [7.106, 0.896, 11.731], [3.939, 5.173, 5.25], [8.042, 10.459, 7.741], [7.034, 8.044, 7.618], [0.086, 0.824, 7.677], [4.993, 6.322, 7.32], [9.786, 8.22, 6.112], [7.77, 4.099, 6.734], [8.427, 8.945, 9.904], [9.235, 4.966, 8.953], [5.064, 0.591, 9.5], [6.305, 4.276, 6.076], [5.329, 0.082, 6.357], [9.216, 3.344, 11.479], [7.97, 1.132, 6.629], [10.423, 5.112, 7.861], [2.398, 8.657, 11.512], [7.537, 8.866, 18.001], [9.939, 1.559, 17.849], [5.805, 7.096, 23.718], [2.389, 9.127, 19.141], [9.734, 3.682, 20.154], [8.779, 5.204, 17.612], [5.074, 6.587, 17.561], [4.853, 8.945, 18.142], [8.568, 1.845, 21.956], [1.848, 8.842, 23.345], [4.434, 0.093, 22.245], [4.828, 0.112, 20.141], [9.681, 3.595, 22.245], [3.613, 0.062, 18.418], [5.846, 5.34, 21.762], [3.184, 3.268, 13.682], [7.348, 0.008, 19.988], [7.04, 6.678, 19.579], [8.247, 7.091, 23.771], [2.995, 0.093, 23.769], [3.319, 5.343, 21.957], [3.589, 0.152, 14.13], [0.554, 7.095, 23.717], [1.692, 6.851, 19.695], [5.805, 3.592, 23.72], [0.597, 8.841, 21.76], [2.996, 3.592, 23.772], [1.847, 5.342, 23.344], [8.246, 0.092, 23.769], [7.1, 8.842, 23.346], [0.845, 1.586, 15.132], [1.848, 1.841, 23.345], [1.959, 3.586, 20.273], [0.596, 5.343, 21.758], [7.916, 3.116, 15.928], [2.788, 1.772, 14.881], [4.623, 7.162, 20.153], [3.318, 1.844, 21.956], [8.57, 8.842, 21.956], [8.567, 5.344, 21.955], [0.518, 8.588, 19.636], [2.371, 7.662, 16.718], [4.674, 3.425, 20.063], [3.43, 3.01, 16.446], [8.246, 3.594, 23.772], [5.846, 1.835, 21.763], [3.316, 7.36, 18.437], [0.595, 1.834, 21.761], [3.152, 3.177, 18.498], [2.352, 1.389, 19.199], [7.098, 1.841, 23.347], [5.537, 5.284, 19.355], [6.226, 8.736, 19.666], [8.631, 5.334, 19.534], [0.517, 2.192, 19.566], [6.185, 2.113, 16.301], [4.433, 3.594, 22.249], [6.199, 1.868, 19.662], [2.996, 7.092, 23.77], [5.846, 8.841, 21.762], [4.838, 1.741, 18.084], [9.684, 0.094, 22.243], [7.098, 5.343, 23.347], [3.318, 8.843, 21.955], [0.555, 3.595, 23.714], [4.433, 7.095, 22.246], [5.806, 0.094, 23.718], [0.554, 0.093, 23.717], [9.671, 7.095, 20.127], [8.685, 0.02, 18.432], [3.377, 5.237, 18.846], [9.684, 7.094, 22.243], [6.804, 6.033, 15.618], [10.296, 3.018, 16.281], [7.487, 4.716, 16.549], [2.658, 0.127, 16.655], [1.233, 9.266, 16.01], [7.104, 3.927, 19.691], [5.599, 8.385, 13.749], [5.568, 3.435, 14.722], [10.07, 0.065, 20.04], [5.27, 10.244, 13.931], [6.273, 8.02, 16.323], [1.177, 3.404, 17.955], [10.354, 9.184, 17.795], [4.52, 5.043, 15.781], [7.312, 1.46, 17.946], [1.987, 5.284, 20.373], [4.741, 3.898, 13.157], [6.0, 0.337, 15.484], [1.932, 0.882, 11.801], [5.9, 4.173, 17.379]]}, "structure_after_r2SCAN": {"cell_angstrom": [10.5, 10.5, 29.0], "elements": "O O O O Si O O Si O O O Si O O Si O O Si O O O O O O O O O O Si O Si O Si O O Si O Si O O O O Si O Si O O Si O O Si Si Si O O Si O O O O O Si Si O Si Si O Si Si Si O O O O O O O O O O O Hf Hf O Hf Hf O O O O O O O O O O O O O Hf O Hf O Hf O O O Hf O O O O Hf O O O O O Hf O Hf O Hf Hf Hf Hf Hf Hf Hf Hf O O O Hf Hf O O Hf O O O Hf O Hf O Bi Al O Bi O O O O Al Bi O O Bi O Al Al O O O", "tags": "10111101010011110011001101001001100010001001010101010111000000010100100111211111222121211122212122222212121112221111221211211111212212222222111211111111111111111111", "positions_angstrom": [[1.065, 2.038, 9.702], [8.316, 8.392, 5.406], [5.109, 5.726, 13.41], [5.385, 3.667, 11.416], [1.547, 2.341, 11.216], [8.896, 4.777, 12.211], [6.318, 6.711, 5.228], [4.212, 3.518, 10.33], [1.421, 1.264, 5.481], [6.541, 0.734, 10.183], [6.534, 1.057, 5.906], [5.37, 5.598, 5.919], [4.259, 9.87, 10.224], [4.213, 4.852, 9.394], [8.99, 9.064, 11.435], [0.23, 2.9, 11.993], [9.181, 1.003, 5.548], [1.27, 0.757, 8.778], [7.951, 10.067, 12.149], [8.138, 2.193, 11.784], [0.269, 9.429, 5.682], [5.67, 9.144, 5.714], [9.167, 7.603, 12.137], [3.436, 7.441, 9.198], [2.613, 5.385, 7.522], [6.954, 6.508, 11.801], [7.86, 4.992, 8.084], [8.038, 2.604, 7.264], [5.678, 7.062, 12.636], [3.978, 0.631, 5.682], [2.709, 4.539, 6.138], [9.058, 6.177, 10.018], [3.704, 8.372, 10.527], [3.137, 3.019, 6.435], [5.168, 0.045, 7.98], [8.206, 8.943, 8.306], [1.318, 9.911, 9.616], [0.126, 0.5, 6.065], [1.202, 4.577, 5.546], [2.591, 0.856, 7.852], [2.747, 3.403, 11.082], [9.595, 8.329, 7.728], [6.825, 8.054, 5.989], [4.683, 7.537, 11.47], [2.78, 1.459, 6.35], [4.397, 2.072, 9.558], [8.992, 4.563, 5.744], [8.518, 6.225, 11.554], [10.44, 6.802, 5.754], [5.882, 0.875, 12.721], [10.389, 5.257, 6.227], [1.43, 9.915, 11.234], [3.793, 6.082, 8.363], [10.428, 9.734, 11.746], [9.328, 3.634, 9.875], [7.116, 0.91, 11.697], [3.939, 5.173, 5.25], [8.042, 10.459, 7.741], [7.034, 8.044, 7.618], [0.086, 0.824, 7.677], [4.993, 6.322, 7.32], [9.786, 8.22, 6.112], [7.77, 4.099, 6.734], [8.418, 8.941, 9.912], [9.235, 4.966, 8.953], [5.071, 0.59, 9.494], [6.305, 4.276, 6.076], [5.329, 0.082, 6.357], [9.242, 3.345, 11.474], [7.97, 1.132, 6.629], [10.423, 5.112, 7.861], [2.39, 8.64, 11.489], [8.325, 8.832, 17.918], [10.65, 1.66, 17.847], [6.676, 7.118, 23.633], [3.225, 9.098, 19.038], [10.604, 3.734, 20.066], [9.509, 5.239, 17.492], [6.025, 6.634, 17.57], [5.699, 8.994, 18.03], [9.439, 1.867, 21.871], [2.719, 8.864, 23.259], [5.305, 0.115, 22.16], [5.693, 0.076, 20.066], [10.553, 3.617, 22.16], [4.42, 0.074, 18.399], [6.717, 5.361, 21.677], [3.69, 3.14, 13.656], [8.226, 0.03, 19.904], [7.896, 6.674, 19.573], [9.118, 7.113, 23.685], [3.866, 0.114, 23.684], [4.19, 5.365, 21.872], [3.765, -0.243, 14.174], [1.426, 7.116, 23.631], [2.498, 6.828, 19.493], [6.676, 3.614, 23.635], [1.468, 8.863, 21.674], [3.867, 3.614, 23.687], [2.718, 5.364, 23.259], [9.118, 0.114, 23.684], [7.971, 8.863, 23.261], [1.586, 1.608, 15.208], [2.719, 1.862, 23.26], [2.79, 3.628, 20.162], [1.467, 5.365, 21.673], [8.558, 3.104, 15.83], [3.49, 1.725, 14.926], [5.459, 7.212, 20.067], [4.19, 1.866, 21.871], [9.441, 8.864, 21.87], [9.438, 5.365, 21.869], [1.328, 8.612, 19.508], [3.551, 7.699, 16.47], [5.528, 3.45, 20.009], [4.35, 2.904, 16.377], [9.117, 3.616, 23.687], [6.717, 1.856, 21.677], [4.176, 7.364, 18.342], [1.466, 1.856, 21.675], [4.002, 3.2, 18.427], [3.192, 1.42, 19.18], [7.969, 1.863, 23.261], [6.401, 5.292, 19.3], [7.052, 8.777, 19.601], [9.488, 5.368, 19.434], [1.356, 2.207, 19.492], [6.743, 2.168, 16.229], [5.304, 3.616, 22.164], [7.08, 1.891, 19.552], [3.867, 7.114, 23.685], [6.718, 8.862, 21.677], [5.624, 1.772, 18.09], [10.555, 0.115, 22.158], [7.97, 5.364, 23.262], [4.19, 8.864, 21.87], [1.426, 3.616, 23.629], [5.305, 7.116, 22.16], [6.677, 0.116, 23.633], [1.426, 0.115, 23.631], [10.526, 7.088, 20.046], [9.544, 0.012, 18.33], [4.255, 5.257, 18.757], [10.555, 7.115, 22.158], [7.461, 6.005, 15.5], [10.999, 3.07, 16.266], [8.205, 4.708, 16.454], [3.443, 0.19, 16.67], [2.42, 9.238, 15.6], [7.969, 3.908, 19.579], [5.886, 8.34, 13.665], [6.192, 3.516, 14.559], [10.928, 0.109, 19.965], [5.529, 10.113, 13.888], [7.056, 8.092, 16.334], [2.026, 3.376, 17.81], [11.061, 9.172, 17.782], [5.326, 5.173, 15.693], [7.997, 1.331, 17.746], [2.817, 5.318, 20.273], [5.166, 3.883, 13.1], [6.214, 0.455, 15.341], [1.968, 0.856, 11.804], [6.65, 4.172, 17.318]]}, "run_times": ["melt and quench of 2 cells with the learned potential PET-MAD, 64 runs (164 atoms): 3,528 to 5,524 s each on 4 vCPUs (AMD EPYC).", "r²SCAN relaxation, 128 runs (164 atoms): 132 to 892 s each on 16 vCPUs (AMD EPYC, Intel Xeon).", "HSE06 single point, 4 runs (164 atoms): 434 to 742 s each on 16 vCPUs (AMD EPYC, Intel Xeon)."]}